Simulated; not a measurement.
{"formula": "Sc3RuZn8", "space_group": "R3m", "property": "Mössbauer parameters", "of": {"nucleus": "99Ru"}, "method": {"name": "r²SCAN", "program": "dft", "known_error": "In our tests its isomer shifts missed 11 measured ones by 0.06 mm/s on average, of a range of 1.9."}, "notes": ["The parameters are for atoms at rest. Velocities are for the γ ray of 89.4 keV. The coupling is eQVzz, for the excited level's tabulated quadrupole moment Q of +231 mb (Stone, IAEA, INDC(NDS)-0833, 2021).", "The isomer shift is against Ru metal, from the density at the nucleus by a straight line that is fitted to the measured shifts of 11 sites. Four of those are complex ions, which we calculated in salts of our own choice. We haven't compared this nucleus's calculated couplings with measured ones."], "structure": {"cell": {"a": 5.059, "c": 25.149}, "sites": [["Sc", "3a", 0, 0, 0], ["Sc", "3a", 0, 0, 0.1261], ["Sc", "3a", 0, 0, 0.516], ["Ru", "3a", 0, 0, 0.6248], ["Zn", "3a", 0, 0, 0.3163], ["Zn", "3a", 0, 0, 0.8172], ["Zn", "9b", 0.167, 0.833, 0.9024], ["Zn", "9b", 0.1687, 0.8313, 0.3974]], "relaxed_in": "r²SCAN", "starting_structure": "a calculated one from the Alexandria database"}, "values": {"sites": {"Ru": {"isomer_shift_mm_per_s": -0.63, "quadrupole_coupling_mm_per_s": 0.0, "Vzz_1e21_V_per_m2": 0.032, "asymmetry": 0, "Vzz_axis": "along c (towards a neighbouring Sc)"}}}, "ground_state": {"method": "r²SCAN", "program": "dft", "energy_above_hull_meV_per_atom": 28, "magnetic_order": "none"}, "notes_on_the_results": {"notes": ["By Löwdin's projections, Ru's d orbitals hold 7.77 electrons, and dxy + dx²−y² − (dxz + dyz)/2 − dz² is −0.08, with z along the axis of Vzz. These counts move charge from anions to cations, so they compare only between sites with like neighbours, and to about 0.03 electron. A positive imbalance makes Vzz more positive, but uneven p orbitals, which aren't counted, often outweigh it."]}, "run_times": {"this_property": ["r²SCAN single point with electric field gradients (12 atoms, 1,323 k-points): 26 s on 16 vCPUs (AMD EPYC).", "r²SCAN single point with electric field gradients (12 atoms, 500 k-points): 36 s on 4 vCPUs (AMD EPYC).", "r²SCAN single point (12 atoms, 500 k-points): 39 s on 4 vCPUs (AMD EPYC).", "Together these used 12 vCPU-minutes."]}}